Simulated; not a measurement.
{"formula": "Ca3Zn4Si4", "space_group": "Immm", "property": "Bader charges", "method": {"name": "r²SCAN, with Bader's analysis of the density", "program": "our DFT code", "known_error": "In our tests on over 100 crystals, our DFT code's and VASP's mean charges of an element differed by 0.01 e in the median, and by about 0.3 e at most, in perchlorates, where our DFT code's match a calculation with all the electrons."}, "notes": ["Sites are numbered by element in the order of the structure's list, and are given only where an element's atoms differ by 0.05 e or more.", "A Bader charge is not an oxidation state: in a salt it's usually smaller, and in an alloy it also counts how the atoms share the space.", "Our own script averages the atoms' charges, and gives any maximum of the density on a bond between two like atoms of a non-metal or metalloid to those atoms.", "Electrons between the atoms, as in an electride, count as an atom's unless the density has a maximum there."], "structure": {"cell": {"a": 4.405, "b": 6.622, "c": 14.076}, "sites": [["Ca", "2a", 0, 0, 0], ["Ca", "4j", 0.5, 0, 0.3744], ["Zn", "8l", 0, 0.3068, 0.3337], ["Si", "4h", 0, 0.1796, 0.5], ["Si", "4i", 0, 0, 0.2188]], "relaxed_in": "r²SCAN", "starting_structure": "a calculated one from the Alexandria database"}, "values": {"mean_charges_e": {"Ca": 1.35, "Zn": 0.02, "Si": -1.03}, "charges_of_unlike_sites_e": {"Si1": -1.11, "Si2": -0.94}, "mean_basin_volumes_Å3": {"Ca": 13.5, "Zn": 16.3, "Si": 24.9}}, "ground_state": {"method": "r²SCAN", "program": "our DFT code", "energy_above_hull_meV_per_atom": 41, "magnetic_order": "none"}, "notes_on_the_results": {"notes": ["The remaining notes are on the crystal's structure and ground state.", "Another structure of this formula, one from OQMD in space group Immm too but with its atoms arranged differently, lies 37 meV per atom below the crystal."]}, "run_times": {"this_property": ["Our DFT code, r²SCAN single point with Bader charges (11 atoms, 480 k-points): 7 s on 16 vCPUs (AMD EPYC)."]}}